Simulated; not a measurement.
{"formula": "Sr2Pd3Sb2", "space_group": "C2/m", "property": "plasma frequency and Fermi velocity", "method": {"name": "r²SCAN", "program": "The DFT code and BoltzTraP2 26.3.1", "known_error": "In our tests on 28 metals, its plasma frequencies missed the measured ones by 13% in the median and were mostly too high, most of all in the magnets Fe and FeSn, at 1.7 and 2.6 times the measured."}, "notes": ["BoltzTraP2 interpolated the bands from 897 irreducible k-points. The sums over the Fermi surface are at 300 K, without spin–orbit coupling. The plasma frequency is Drude's, unscreened. All electrons are taken to have one mean free path λ, which isn't calculated. Correlations that make electrons heavier are left out."], "structure": {"cell": {"a": 11.479, "b": 4.446, "c": 7.226, "beta": 113.84}, "sites": [["Sr", "4i", 0.3666, 0, 0.2473], ["Pd", "2a", 0, 0, 0], ["Pd", "4i", 0.1349, 0, 0.4262], ["Sb", "4i", 0.3542, 0, 0.7725]], "relaxed_in": "r²SCAN", "starting_structure": "a calculated one from the Alexandria database"}, "values": {"plasma_frequency_eV": 3.47, "rms_fermi_velocity_1e5_m_per_s": 5.27, "resistivity_times_mean_free_path_1e-16_ohm_m2": 23.6, "lowest_plasma_frequency_eV": 1.69, "highest_plasma_frequency_eV": 4.65, "resistivity_times_mean_free_path_along_best_axis_1e-16_ohm_m2": 14.6, "resistivity_times_mean_free_path_along_worst_axis_1e-16_ohm_m2": 72.9}, "ground_state": {"method": "r²SCAN", "program": "dft", "energy_above_hull_meV_per_atom": 121, "magnetic_order": "none"}, "notes_on_the_results": {"notes": ["The plasma frequency is 4.65 eV along b, 3.42 at 20° from [101] and 1.69 at 7° from [10−1], with a root mean square of 3.47. On their own k-mesh, these sums have 0.40 states per eV and atom at the Fermi level.", "The resistivity times λ is 14.6 × 10⁻¹⁶ Ω m² along b, 22.3 at 18° from [101] and 72.9 at 10° from [10−1], with a harmonic mean of 23.6."]}, "run_times": {"this_property": ["r²SCAN single point with band energies, 5 runs (7 atoms, 288 k-points): from 14 s to 34 s (both of those: bands at 320 k-points) on 16 vCPUs (Intel Xeon), summing to 1.9 min.", "BoltzTraP2, band interpolation and Boltzmann transport, 3 runs (7 atoms, 4 bands): from 3 s (144 irreducible k-points) to 5 s (897 irreducible k-points) on 4 vCPUs (AMD EPYC), summing to 11 s.", "Together these used 32 vCPU-minutes."]}}